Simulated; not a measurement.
{"formula": "Na2Ag3F8", "space_group": "P-1", "property": "magnetic ordering temperature, exchange couplings and magnons", "method": {"name": "r²SCAN fit to collinear orders' energies, with a classical Monte Carlo", "program": "The DFT code and UppASD 6.0.2", "known_error": "Our tests had too few crystals with such spins to give its error."}, "notes": ["These values belong to the calculated collinear order, which may well not be the real one, and another order would have others.", "The couplings are from the energies of collinear orders, with the relaxed crystal held. 23 runs were made, in cells of up to 52 atoms. The k-meshes have 30 to 60 points.", "The model leaves out anisotropy, which can hold a collinear order against a small gain.", "The Curie–Weiss temperature is much rougher than an ordering temperature, and can have the wrong sign where couplings compete.", "A coupling's neighbours are the number of such pairs that an atom of its first site has, on average.", "With the same couplings, quantum spins S would have mean-field and Curie–Weiss temperatures (S + 1)/S times as large as these classical ones.", "An element's sites are numbered as they come in the structure.", "The remaining notes are on the crystal's structure and ground state.", "r²SCAN can choose the wrong magnetic order, or give one to a crystal that really has none."], "caution": "The crystal's structure or ground state is in some doubt; see the notes after the results.", "structure": {"cell": {"a": 5.767, "b": 6.497, "c": 6.509, "alpha": 61.89, "beta": 69.58, "gamma": 72.89}, "sites": [["Na", "2i", 0.1435, 0.3024, 0.2676], ["Ag", "1a", 0, 0, 0], ["Ag", "2i", 0.4718, 0.7557, 0.2706], ["F", "2i", 0.0664, 0.8993, 0.3354], ["F", "2i", 0.1094, 0.3274, 0.8972], ["F", "2i", 0.3915, 0.4322, 0.3698], ["F", "2i", 0.4698, 0.9076, 0.8413]], "relaxed_in": "r²SCAN", "starting_structure": "a calculated one from the Alexandria database"}, "values": {"neel_temperature_K": null, "mean_field_temperature_K": null, "curie_weiss_temperature_K": 2.0, "model_keeps_the_order": false, "magnon_bandwidth_meV": null, "mean_spins_with_what_they_induce_μB": {"Ag1": 1.0, "Ag2": 1.0}, "chief_couplings": [{"pair": "Ag2–Ag2", "distance_Å": 3.28, "neighbours": 1, "spins": "parallel", "J_meV": 0.74}, {"pair": "Ag2–Ag2", "distance_Å": 3.44, "neighbours": 1, "spins": "opposed", "J_meV": 0.72}, {"pair": "Ag2–Ag2", "distance_Å": 5.42, "neighbours": 1, "spins": "parallel", "J_meV": -0.11}, {"pair": "Ag2–Ag2", "distance_Å": 5.76, "neighbours": 1, "spins": "opposed", "J_meV": -0.12}, {"pair": "Ag2–Ag2", "distance_Å": 5.76, "neighbours": 2, "spins": "opposed", "J_meV": -0.07}, {"pair": "Ag2–Ag2", "distance_Å": 6.0, "neighbours": 1, "spins": "opposed", "J_meV": -0.19}, {"pair": "Ag2–Ag2", "distance_Å": 6.29, "neighbours": 1, "spins": "opposed", "J_meV": -0.71}, {"pair": "Ag2–Ag2", "distance_Å": 6.5, "neighbours": 2, "spins": "parallel", "J_meV": -0.1}, {"pair": "Ag1–Ag2", "distance_Å": 3.35, "neighbours": 2, "spins": "opposed", "J_meV": -0.28}, {"pair": "Ag1–Ag2", "distance_Å": 3.37, "neighbours": 2, "spins": "parallel", "J_meV": 0.89}, {"pair": "Ag1–Ag2", "distance_Å": 5.29, "neighbours": 2, "spins": "parallel", "J_meV": -0.22}, {"pair": "Ag1–Ag2", "distance_Å": 5.66, "neighbours": 2, "spins": "parallel", "J_meV": -0.08}, {"pair": "Ag1–Ag2", "distance_Å": 5.94, "neighbours": 2, "spins": "opposed", "J_meV": 0.06}, {"pair": "Ag1–Ag1", "distance_Å": 5.77, "neighbours": 2, "spins": "opposed", "J_meV": -0.08}, {"pair": "Ag1–Ag1", "distance_Å": 6.5, "neighbours": 2, "spins": "parallel", "J_meV": 0.09}]}, "ground_state": {"method": "r²SCAN", "program": "dft", "energy_above_hull_meV_per_atom": 57, "magnetic_order": "antiferromagnetic", "kind_of_order_is_decided_in_this_method": false}, "notes_on_the_results": {"notes": ["They are fitted to E = −Σ J e·e over pairs of unit vectors, so a positive J favours parallel spins. There are 16 couplings, out to 6.5 Å, which take in those of longer bonds. Of the couplings, 1 is too small to tell from none, and taken as none. The fit has no separate term for 2 bonds within that reach, the shortest at 6.51 Å, so their couplings are either missing or taken in by others. The fit misses the energies by 0.02 meV per spin, where those energies span 2.8 meV per spin. Divalent silver is like divalent copper, for which KCuF₃ came out over four times too warm, and it has hardly been tested here. One of the orders lies 0.32 meV per spin below the calculated order.", "All of one atom's couplings add up to: Ag1 +1.95, Ag2 +1.69 meV. In such a sum each counts as positive where it favours this order. In the model, parallel spins lie 0.63 meV per spin above this order, with the structure held.", "Cooled in UppASD, the model ends in a spiral or canted state, 0.45 meV per spin below this order. That gain is 33.7% of the cooled state's energy. In that state the Ag2–Ag2 pairs at 3.44 Å that are opposed in this order have a mean cosine of +0.62, and the Ag1–Ag2 pairs at 5.29 Å that are parallel in this order have a mean cosine of −0.94.", "In a classical Monte Carlo (UppASD) the cooled state orders at 5.3 K, against 11 K in mean field. Since that state isn't the collinear order that was calculated, neither of its temperatures is given as a value.", "The remaining notes are on the crystal's structure and ground state.", "The crystal's relaxation began in space group C2/m with 13 atoms in the primitive cell, and didn't keep that symmetry.", "The magnetic order is undecided, since the lowest states are too close to rank with confidence.", "The gap depends on the order: in r²SCAN and on the same k-points, another state, with a net moment of 3.0 μB per formula unit, has a gap that is 0.13 eV narrower.", "Without a U, the gap in r²SCAN of a compound with moments on an open d shell can be several times too narrow."]}, "run_times": {"this_property": ["r²SCAN single point, 23 runs (spin-polarised): from 12 s (26 atoms, 60 k-points) to 75 s (52 atoms, 30 k-points) on 16 vCPUs (Intel Xeon), summing to 13 min.", "UppASD, classical Heisenberg Monte Carlo temperature scan with the model's ground state (6 spins and 44 couplings per cell, supercells of some thousands of spins): 21 s on 16 vCPUs (AMD EPYC).", "Together these used 3.6 vCPU-hours."]}}